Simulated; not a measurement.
{"formula": "C3H3LiMnO6", "space_group": "P2_13", "property": "piezoelectric response", "method": {"name": "r²SCAN+U+rVV10 (U = 1.7 eV on Mn), from the Berry phases and stresses of strained cells, the Born charges and the vibrations at Γ, at 0 K, with those charges from Berry phases, and with the electronic permittivity in HSE06, in its magnetic order and averaged over that order's domains", "program": "dft", "known_error": "In our tests of r²SCAN on three crystals like wurtzite, d₃₃ was 2 to 20% from the measured one, and a soft crystal's coefficients, or those whose electrons' and atoms' parts largely cancel, can be much further off; none of those tests was on a magnet."}, "notes": ["Perturbation theory here doesn't take r²SCAN with spin, so the electronic permittivity, on which k² and g rest in part, is HSE06's. In our tests HSE06's electronic permittivity was 5% below the measured one in MnO, and 7 to 25% below PBEsol+U's in four oxides. The H nuclei's zero-point motion is left out, and can change the response greatly where a hydrogen bond is short or a group of atoms turns easily.", "The coefficients are the independent ones of one structural domain, in Voigt's notation, with x along a and y in the plane of a and b. e is for a held strain, and d for a free crystal. Both change sign in the inverted crystal.", "The remaining notes are on the crystal's structure and ground state.", "In our tests on oxides of divalent Mn or Ni, the gap in r²SCAN with a U was mostly too narrow, by up to 1.8 eV.", "r²SCAN+U+rVV10 can choose the wrong magnetic order, or give one to a crystal that really has none."], "caution": "Some of these results are doubtful; see the notes after them.", "structure": {"cell": {"a": 8.658}, "sites": [["Li", "4a", 0.0814, 0.0814, 0.0814], ["Mn", "4a", 0.6125, 0.6125, 0.6125], ["H", "12b", 0.0288, 0.4526, 0.7621], ["C", "12b", 0.0165, 0.2386, 0.4047], ["O", "12b", 0.0512, 0.1223, 0.3258], ["O", "12b", 0.0513, 0.8565, 0.1453]], "relaxed_in": "r²SCAN+U+rVV10 (U = 1.7 eV on Mn)", "starting_structure": "a calculated one from the Materials Cloud three-dimensional crystals database, as copied in the data set Massive Atomic Diversity"}, "values": {"largest_longitudinal_e_C_per_m2": 0.15, "largest_longitudinal_d_pC_per_N": 7.6, "largest_shear_d_pC_per_N": 13.2, "size_of_hydrostatic_d_pC_per_N": 0.0, "largest_longitudinal_g_mV_m_per_N": 175, "largest_thickness_coupling_k2_percent": 1.7, "largest_shear_thickness_coupling_k2_percent": 3.9, "largest_clamped_film_e31f_C_per_m2": 0.16, "largest_harvesting_figure_GPa": 0.59, "e_C_per_m2": {"e14": 0.13}, "d_pC_per_N": {"d14": 13.2}, "elastic_constants_GPa": {"C11": 40.3, "C12": 6.4, "C44": 9.7}}, "ground_state": {"method": "r²SCAN+U+rVV10", "program": "dft", "energy_above_hull_meV_per_atom": 141, "magnetic_order": "antiferromagnetic", "kind_of_order_is_decided_in_this_method": false}, "notes_on_the_results": {"notes": ["The longitudinal e is largest in size along [111], at +0.15 C/m². Of that, −0.10 comes from the electrons with the atoms held, and +0.25 from the atoms' shifts.", "A plate's most nearly longitudinal thickness vibration has a coupling k² of up to 1.7%, with the plate's normal along [111]. Along it, the static permittivity with the cell held is 4.7, and the stiffness against stretching is 31 GPa. A shear thickness vibration's k² is up to 3.9%, with the normal along (x, y, z) = (0.71, 0.00, 0.71). Its motion is along (x, y, z) = (0.00, 1.00, 0.00), with an e of 0.13 C/m² in size and a stiffness at zero field of 9.7 GPa. The static permittivity along that normal is 4.7.", "In a film that its substrate holds in the plane, the transverse coefficient e₃₁,f, which is the charge on its faces for a stretch in the plane, is up to 0.16 C/m² in size, with the film's normal along (x, y, z) = (0.39, 0.39, 0.84). With that normal, e₃₁,f is −0.16 C/m² for a stretch along (x, y, z) = (0.71, −0.71, 0.00), against −0.03 for one across that. Of the −0.16, +0.10 comes from the electrons with the atoms held, and −0.26 from the atoms' shifts. The harvesting figure e₃₁,f²/ε is up to 0.59 GPa, with the normal along (x, y, z) = (0.38, 0.38, 0.84), where the film's relative permittivity is 4.8.", "In size, the largest longitudinal d is 7.6 pC/N, along [111]. The largest voltage coefficient g of a plate with electrodes on its faces, which is d over the free crystal's permittivity, both along its normal, is 175 mV m/N, along [111]. The largest shear coefficient of any cut is 13.2 pC/N in size, with the field along [001], and the shear in the plane normal to the field. The crystal isn't polar, so an equal pressure on all sides gives no polarisation.", "The lowest vibration at Γ, at 33 cm⁻¹, is too near zero to tell whether the crystal would distort.", "For comparison, the crystal was relaxed again and calculated wholly in PBEsol, with a U of 3.9 eV on Mn, without dispersion forces. Its volume there is 5.1% larger. Its gap on the k-mesh is then 3.78 eV. That gives a largest longitudinal e of 0.13 C/m² and d of 8.2 pC/N. That relaxation, and any run in PBEsol with phonons or Berry phases, count in this record's times, but not in its values.", "The remaining notes are on the crystal's structure and ground state.", "The magnetic order is undecided, since the lowest states are too close to rank with confidence.", "The gap depends on the order: in r²SCAN+U+rVV10 and on the same k-points, another state, with a net moment of 5.0 μB per formula unit, has a gap that is 0.09 eV narrower."]}, "run_times": {"this_property": ["r²SCAN+U+rVV10 finite-difference Γ-point phonons with their ground state (56 atoms, 3×3×3 k-mesh, spin-polarised): 95 min on 16 vCPUs (Intel Xeon).", "r²SCAN+U+rVV10 single point with Berry-phase polarisation, 92 runs (56 atoms, 3×3×3 k-mesh, spin-polarised): 21 to 82 s each on 16 vCPUs, summing to 71 min.", "HSE06 single point (56 atoms, 4 k-points, spin-polarised): 42 s on 16 vCPUs (Intel Xeon).", "HSE06 DFPT permittivity and Born charges with their ground state (56 atoms, 4 k-points, further k-points of its own for the field's response, spin-polarised): 10 min on 32 vCPUs (Intel Xeon).", "PBEsol+U single point, 2 runs (56 atoms, spin-polarised): 34 s (3×3×3 k-mesh) and 54 s (54 k-points) on 16 vCPUs (Intel Xeon).", "PBEsol+U relaxation (56 atoms, 3×3×3 k-mesh, spin-polarised, 9 steps): 92 s on 16 vCPUs (Intel Xeon).", "PBEsol+U single point with band energies, 3 runs (56 atoms, 54 k-points, spin-polarised): from 60 s (bands at 20 k-points) to 2.0 min (bands at 56 k-points) on 16 vCPUs (Intel Xeon), summing to 4.5 min.", "PBEsol+U DFPT Γ-point phonons, permittivity and Born charges with their ground state (56 atoms, 3×3×3 k-mesh, further k-points of its own for the field's response, spin-polarised): 28 min on 16 vCPUs (Intel Xeon).", "PBEsol+U single point with Berry-phase polarisation, 7 runs (56 atoms, 3×3×3 k-mesh, spin-polarised): 24 to 44 s each on 16 vCPUs, summing to 3.8 min.", "Together these used 60 vCPU-hours."]}}